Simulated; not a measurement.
{"formula": "La2Ti2O7", "space_group": "P2_1", "property": "relaxed structure and ground state", "method": {"name": "revPBE", "program": "dft", "in_general": "The crystal is relaxed with density functional theory in a plane-wave PAW code, using revPBE, a GGA functional, with spin. DFT starts from a learned potential's guess (PET-MAD or PET-OMat) where that lies near the starting structure, and from the starting structure too where the guess goes far. A few collinear magnetic orders are tried wherever a moment survives, and the relaxation keeps the starting symmetry unless such an order lowers it. All this is at 0 K, for perfectly ordered crystals, without zero-point energy, spin–orbit coupling, a Hubbard U or long-range dispersion forces."}, "structure": {"cell": {"a": 7.787, "b": 5.705, "c": 13.44, "beta": 98.3}, "sites": [["La", "2a", 0.1487, -0.0306, 0.0766], ["La", "2a", 0.2284, 0.5979, 0.4085], ["La", "2a", 0.2807, 0.105, 0.6181], ["La", "2a", 0.3496, 0.5, 0.8825], ["Ti", "2a", 0.0334, 0.5886, 0.6213], ["Ti", "2a", 0.0734, 0.0285, 0.8225], ["Ti", "2a", 0.4144, 0.5227, 0.1739], ["Ti", "2a", 0.4728, 0.0907, 0.3778], ["O", "2a", 0.0432, 0.3461, 0.5222], ["O", "2a", 0.0265, 0.9083, 0.6836], ["O", "2a", 0.0844, 0.771, 0.9027], ["O", "2a", 0.1104, 0.4064, 0.7272], ["O", "2a", 0.1209, 0.2487, 0.9299], ["O", "2a", 0.1736, 0.6237, 0.192], ["O", "2a", 0.2226, 0.0501, 0.3904], ["O", "2a", 0.2724, 0.6861, 0.5906], ["O", "2a", 0.3269, 0.0316, 0.8065], ["O", "2a", 0.3852, 0.2505, 0.11], ["O", "2a", 0.4042, 0.7383, 0.0631], ["O", "2a", 0.4355, 0.4096, 0.3172], ["O", "2a", 0.4684, 0.3466, 0.5226], ["O", "2a", 0.4979, 0.9066, 0.2726]], "relaxed_in": "revPBE", "starting_structure": "a measured one from the Crystallography Open Database", "before_relaxation": {"space_group": "P2_1", "cell": {"a": 7.8, "b": 5.546, "c": 13.011, "beta": 98.6}, "sites": [["La", "2a", 0.1475, 0, 0.0836], ["La", "2a", 0.2259, 0.587, 0.4007], ["La", "2a", 0.2789, 0.0913, 0.6138], ["La", "2a", 0.3502, 0.5387, 0.8909], ["Ti", "2a", 0.032, 0.5783, 0.6191], ["Ti", "2a", 0.078, 0.0467, 0.8228], ["Ti", "2a", 0.4167, 0.5438, 0.1737], ["Ti", "2a", 0.4729, 0.0815, 0.38], ["O", "2a", 0.03, 0.3173, 0.516], ["O", "2a", 0.033, 0.8813, 0.687], ["O", "2a", 0.089, 0.7873, 0.909], ["O", "2a", 0.098, 0.3723, 0.726], ["O", "2a", 0.121, 0.2633, 0.932], ["O", "2a", 0.175, 0.6203, 0.2], ["O", "2a", 0.224, 0.0423, 0.391], ["O", "2a", 0.275, 0.6433, 0.59], ["O", "2a", 0.327, 0.0183, 0.812], ["O", "2a", 0.387, 0.2723, 0.102], ["O", "2a", 0.401, 0.7523, 0.06], ["O", "2a", 0.441, 0.3863, 0.311], ["O", "2a", 0.479, 0.3153, 0.52], ["O", "2a", 0.483, 0.8783, 0.271]]}}, "values": {"volume_Å3_per_atom": 13.43, "density_g_per_cm3": 5.46, "formation_energy_eV_per_atom": -3.171, "band_gap_eV": 3.04, "least_direct_gap_eV": 3.05, "magnetic_order": "none"}, "measured": ["Measured at an unlisted temperature: a = 7.800 Å, b = 5.546 Å, c = 13.011 Å and β = 98.60° (Gasperin, Acta Crystallographica B, 1975; COD 1001022). The relaxed volume is 6.2% larger. In the measured cell, the relaxed fractional coordinates put every atom within 0.27 Å of its measured place."], "notes_on_the_results": {"notes": ["Relaxed La₂Ti₂O₇: space group P2_1, 44 atoms in the primitive cell, 13.43 Å³ per atom, 5.46 g/cm³", "Neighbours: La1 has 7 O at 2.42 to 2.58 Å. La2 has 9 O at 2.41 to 2.88 Å [1 more O at 3.13 Å]. La3 has 9 O at 2.42 to 3.05 Å [3 more O at 3.26 to 3.34 Å]. La4 has 9 O at 2.44 to 3.20 Å [1 more O at 3.35 Å]. Ti1, Ti2, Ti3 and Ti4 have 6 O (5 at 1.77 to 2.04 and 1 at 2.43 to 2.59 Å). O1 and O13 have 2 Ti (1 at 1.93 to 1.94 and 1 at 2.43 to 2.44 Å) and 3 La at 2.50 to 2.81 Å. O2, O8 and O12 have 2 Ti at 1.97 to 2.04 Å (132 to 141° apart) and 2 La at 2.41 to 2.54 Å. O3 and O5 have 1 Ti at 1.82 to 1.91 Å and 3 La at 2.44 to 2.63 Å. O4 and O14 have 2 Ti (1 at 1.79 and 1 at 2.55 to 2.59 Å) and 2 La at 2.60 to 2.72 Å. O6 has 2 Ti at 1.98 and 2.01 Å (145° apart) and 2 La at 2.50 and 2.88 Å. O7 and O9 have 2 Ti at 1.99 to 2.02 Å (164 to 166° apart) and 3 La (1 at 2.54 to 2.59 and 2 at 2.86 to 3.20 Å). O10 has 1 Ti at 1.77 Å and 2 La at 2.43 and 2.50 Å. O11 has 1 Ti at 1.93 Å and 3 La (1 at 2.42, 1 at 2.46 and 1 at 2.76 Å). The shortest La–Ti distance is 3.37 Å, Ti–Ti 3.66 Å and La–La 3.87 Å.", "Formation energy: −3.171 eV per atom, from double hcp La (space group P6_3/mmc), hcp Ti (space group P6_3/mmc) and O₂ molecules.", "Magnetism: no moments survive from a start with parallel spins.", "Band gap (revPBE): 3.04 eV, indirect, from a point near k = (0, 0.2, 0) to Γ. At their nearest, the two edges' k-points lie 0.22 Å⁻¹ apart. The least direct gap is 3.05 eV, at Γ. Here k is in the reciprocal axes of the conventional cell."]}, "run_times": {"this_calculation": ["The learned potential PET-MAD, first guess at the structure, which DFT may not use (44 atoms): 22 s on 4 vCPUs (AMD EPYC).", "revPBE single point, 2 runs (44 atoms): 24 s (18 k-points, spin-polarised) and 31 s (80 k-points) on 16 vCPUs (Intel Xeon).", "revPBE relaxation (44 atoms, 18 k-points, 9 steps): 28 s on 16 vCPUs (Intel Xeon).", "revPBE single point with band energies, 2 runs (44 atoms, 18 k-points): 32 s (bands at 29 k-points) and 50 s (bands at 55 k-points) on 16 vCPUs (Intel Xeon).", "Together these used 45 vCPU-minutes."]}}